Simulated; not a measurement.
{"formula": "Ba2MnUO6", "space_group": "Fm-3m", "property": "dielectric response", "method": {"name": "r²SCAN+U (U = 1.7 eV on Mn and 1 eV on uranium) finite displacements for the vibrations and the Born charges, by forces and Berry phases, and HSE06 perturbation theory for the electronic permittivity, at 0 K, in its magnetic order", "program": "dft", "known_error": "In our tests of this method on magnetic insulators in which HSE06 gave a value, most of them with a U, the electronic permittivity was typically 5% from the measured one (12 crystals, whose mean errors reached 10%), and the static one typically 7% (15, many measured at room temperature, whose mean errors reached 21%)."}, "notes": ["Perturbation theory here doesn't take r²SCAN with spin, so the electronic permittivity is HSE06's, on the same structure.", "The indices and the reflectance, at normal incidence, hold well below the gap and above the vibrations, and the polarisability is by Clausius and Mossotti's relation.", "Tensors have x along a and y in the plane of a and b, and a Born tensor is that of the atom at its site's listed position, with a row for each direction of the field.", "The listed frequencies are harmonic, at Γ and transverse, with each degenerate set given once, and a negative one is imaginary. Stability away from Γ wasn't calculated.", "The values leave out spin–orbit coupling.", "The remaining notes are on the crystal's structure and ground state.", "In our tests on oxides of divalent Mn or Ni, the gap in r²SCAN with a U was mostly too narrow, by up to 1.8 eV.", "r²SCAN+U can choose the wrong magnetic order, or give one to a crystal that really has none."], "caution": "Some of these results are doubtful; see the notes after them.", "values": {"static_permittivity": null, "electronic_permittivity": 4.43, "ionic_permittivity": null, "refractive_index": 2.1, "principal_refractive_indices": [2.104, 2.104, 2.104], "birefringence": 0.0, "reflectance_below_the_gap": 0.127, "electronic_polarisability_Å3_per_formula_unit": 19.4, "static_permittivity_tensor": null, "electronic_permittivity_tensor": [[4.43, 0, 0], [0, 4.43, 0], [0, 0, 4.43]], "born_charges_e": [{"site": "Ba", "mean": 2.75}, {"site": "Mn", "mean": 2.92}, {"site": "U", "mean": 5.35}, {"site": "O", "mean": -2.29, "tensor": [[-3.69, 0, 0], [0, -1.6, 0], [0, 0, -1.6]]}], "infrared_active_frequencies_cm-1": [92, 217, 260, 548], "permittivity_that_each_adds": null, "other_optical_frequencies_cm-1": [-84, 90, 211, 325, 388, 705], "highest_polar_longitudinal_frequency_cm-1": 665}, "structure": {"cell": {"a": 8.484}, "sites": [["Ba", "8c", 0.25, 0.25, 0.25], ["Mn", "4a", 0, 0, 0], ["U", "4b", 0.5, 0.5, 0.5], ["O", "24e", 0.2542, 0, 0]], "relaxed_in": "r²SCAN+U (U = 1.7 eV on Mn and 1 eV on uranium)", "starting_structure": "a calculated one from the Materials Project"}, "ground_state": {"method": "r²SCAN+U", "program": "dft", "energy_above_hull_meV_per_atom": 0, "magnetic_order": "ferromagnetic"}, "notes_on_the_results": {"notes": ["The static permittivity is too unsure to count as a result. A vibration at Γ is imaginary, at 84i cm⁻¹, so in r²SCAN+U the crystal would distort, unless zero-point motion or heat holds it. The ions' response holds only at a minimum. Moving the atoms along the vibration at 84i cm⁻¹ would lower the space group to I4/m, R-3 or C2/m, or further, depending on how its components are combined. As calculated, the static permittivity would be 22.8.", "The lowest optical vibration's kinetic energy is 100% O, and the highest one's 100% O.", "Where the gap without exact exchange is narrow or closed, as it is here, HSE06's electronic permittivity can be far off.", "The structure's symmetry forbids piezoelectricity.", "For comparison, the crystal was relaxed again and calculated wholly in PBEsol, with a U of 3.9 eV on Mn. Its volume there is 1.4% smaller. Its gap on the k-mesh is then 0.99 eV. That gives a mean electronic permittivity of 5.10 and no firm static one, with the lowest vibration at 109i cm⁻¹. That relaxation, and any run in PBEsol with phonons or Berry phases, count in this record's times, but not in its values."]}, "run_times": {"this_property": ["r²SCAN+U finite-difference Γ-point phonons with their ground state (10 atoms, 6×6×6 k-mesh, spin-polarised): 62 s on 16 vCPUs (AMD EPYC).", "r²SCAN+U single point with Berry-phase polarisation, 6 runs (10 atoms, 7×7×7 k-mesh, spin-polarised): 50 s to 1.9 min each on 4 vCPUs (AMD EPYC), summing to 8.9 min.", "r²SCAN+U single point with Berry-phase polarisation (10 atoms, 7×7×7 k-mesh, spin-polarised): 45 s on 16 vCPUs (AMD EPYC).", "HSE06 single point (10 atoms, 4×4×4 k-mesh, spin-polarised): 36 s on 16 vCPUs (AMD EPYC).", "HSE06 DFPT permittivity and Born charges with their ground state (10 atoms, 4×4×4 k-mesh, 4×4×4 k-mesh for the field's response in a reduced basis, 8×8×8 k-mesh for the sum of the electric susceptibility, 2×2×2 k-mesh for the exact exchange in that response, spin-polarised): 7.4 min on 32 vCPUs (AMD EPYC).", "PBEsol+U single point, 2 runs (10 atoms, spin-polarised): 7 s (4×4×4 k-mesh) and 16 s (7×7×7 k-mesh) on 4 vCPUs (AMD EPYC).", "PBEsol+U relaxation (10 atoms, 5×5×5 k-mesh, spin-polarised, 5 steps): 23 s on 4 vCPUs (AMD EPYC).", "PBEsol+U single point with band energies, 3 runs (10 atoms, 7×7×7 k-mesh, spin-polarised): from 16 s (bands at 11 k-points) to 18 s (bands at 50 k-points) on 4 vCPUs (AMD EPYC), summing to 51 s.", "PBEsol+U DFPT Γ-point phonons, permittivity and Born charges with their ground state (10 atoms, 6×6×6 k-mesh, 6×6×6 k-mesh for the field's response in a reduced basis, 10×10×10 k-mesh for the sum of the electric susceptibility, spin-polarised): 2.0 min on 16 vCPUs (AMD EPYC).", "Together these used 5.8 vCPU-hours."]}}